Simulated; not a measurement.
{"formula": "Na7O2(PO4)", "space_group": "Ibam", "property": "band gap", "method": {"name": "HSE06, without phonons or spin–orbit coupling, but for the values that name the coupling", "program": "dft", "known_error": "In our tests on 150 semiconductors to which it gave 1 to 4 eV, HSE06 missed the measured gap by 0.3 eV on average, and was up to about 1 eV too narrow in ionic ones."}, "notes": ["HSE06's band edges were sought on its k-mesh, at points where the ground state's bands lie at or near their edges, and where its own levels pointed to a narrower gap. So a place that symmetry doesn't fix is usually taken from those bands, and is only rough.", "Coordinates of k are in the reciprocal axes of the conventional cell."], "values": {"band_gap_eV": 2.97, "gap_type": "indirect", "valence_top_at": "near k = (0.59, 0, 0)", "conduction_bottom_at": "Γ", "least_direct_gap_eV": 3.08, "least_direct_gap_at": "Γ", "band_gap_with_spin_orbit_eV": 2.97}, "structure": {"cell": {"a": 5.963, "b": 10.692, "c": 12.071}, "sites": [["Na", "4a", 0, 0, 0.25], ["Na", "8j", 0.2195, 0.0366, 0], ["Na", "16k", 0.137, 0.2696, 0.1145], ["P", "4b", 0.5, 0, 0.25], ["O", "8j", 0.0941, 0.8399, 0], ["O", "16k", 0.1527, 0.4139, 0.3208]], "relaxed_in": "r²SCAN", "starting_structure": "a calculated one from the Alexandria database"}, "ground_state": {"method": "r²SCAN", "program": "dft", "energy_above_hull_meV_per_atom": 43, "band_gap_eV": 2.04, "magnetic_order": "none"}, "notes_on_the_results": {"notes": ["Spin–orbit coupling doesn't change the gap in r²SCAN on this structure, and so is taken not to change HSE06's."]}, "run_times": {"this_property": ["HSE06 single point with band energies (28 atoms, 32 k-points, bands at 1 k-point): 34 s on 16 vCPUs (Intel Xeon).", "r²SCAN+SOC single point with band energies (28 atoms, 32 k-points, with a search for the band edges over many further k-points): 29 s on 16 vCPUs (Intel Xeon).", "Together these used 17 vCPU-minutes.", "Of these, the runs added for a study of the band edges with spin–orbit coupling (methods run: r²SCAN+SOC) used 7.7 vCPU-minutes.", "A calculation may also rest on runs that weren't added for it."]}}